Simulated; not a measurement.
{"formula": "Mn2V3W(PO4)6", "space_group": "P1", "property": "orbital make-up of the electronic states", "method": {"name": "r²SCAN+U (U = 1.7 eV on Mn, 1 eV on V and 3 eV on W), with Löwdin's projections of the states", "program": "our DFT code", "known_error": "In our tests on eleven compounds of Cr to Ni, VASP's U, which acts on other orbitals than our DFT code's, gave the d states 1 to 9 points more of the valence edge, in one made the lowest empty state another band's, and moved the d states' centre up by up to 0.4 eV and the anion's p down by up to 0.6 in the five where those were compared, while another choice of orbitals often changes a share by 10 to 60% of itself."}, "notes": ["Our DFT code projects the states on free atoms' orbitals, made orthogonal by Löwdin's method, and our own script averages over energy, so counts and shares are approximate.", "A shell's centre is the mean energy of the middle 80% of its filled states, over all its element's atoms, and its marks are the means around their 10% and 90% points. Its count includes its share of the bonds, so a formally empty shell has one too.", "What a shell has below the lowest energy that is counted, as in the 2s bands of N, O and F, is left out, so its count can be short.", "Energies are from the valence-band top, and states are counted down to −12 eV. A shell may have gaps between its marks, so its centre is a mean and needn't be a level. Weight in a distant band can pull a mark far out, and the centre too.", "The U lowers the filled states of the shell that it acts on and raises the empty ones, so these figures depend on its size.", "The shares of the highest filled and the lowest empty state are means over any states that are degenerate with them. Those within 0.3 eV can differ, since a flatter band nearby can outweigh that state.", "The rest of the states lies in shells that aren't named, such as most elements' outer s, or in no orbital, as between the atoms. Most metals' empty p shells aren't projected on, so their neighbours' counts and shares take in part of that weight.", "These states are calculated without spin–orbit coupling, which would split W 5d.", "The remaining notes are on the crystal's structure and ground state.", "The gap in r²SCAN+U may be too narrow, but a U on Mo or W can also open a gap in a crystal that is really a metal.", "The magnetic orders were compared without spin–orbit coupling, which is strong on W, and can change which is lowest.", "r²SCAN+U can choose the wrong magnetic order, or give one to a crystal that really has none.", "With a U, an order of the d orbitals can distort a crystal far more than it really does."], "caution": "The crystal's structure or ground state is in some doubt; see the notes after the results.", "values": {"filled_shells": {"Mn 3d": {"electrons_per_atom": 5.1, "centre_eV": -3.44, "lower_mark_eV": -5.8, "upper_mark_eV": -1.7}, "V 3d": {"electrons_per_atom": 3.0, "centre_eV": -2.46, "lower_mark_eV": -7.4, "upper_mark_eV": -0.1}, "W 5d": {"electrons_per_atom": 3.3, "centre_eV": -6.02, "lower_mark_eV": -10.4, "upper_mark_eV": -0.9}, "P 3p": {"electrons_per_atom": 1.0, "centre_eV": -6.98, "lower_mark_eV": -8.7, "upper_mark_eV": -4.0}, "O 2p": {"electrons_per_atom": 5.0, "centre_eV": -4.83, "lower_mark_eV": -8.5, "upper_mark_eV": -2.3}}, "shares_within_0.3_eV_of_the_valence_band_top_percent": {"V 3d": 73, "O 2p": 22, "P 3p": 1, "W 5d": 1, "the rest": 2}, "shares_within_0.3_eV_of_the_conduction_band_bottom_percent": {"W 5d": 42, "V 3d": 32, "O 2p": 20, "P 3p": 2, "the rest": 4}, "shares_of_the_highest_filled_state_percent": {"V 3d": 71, "O 2p": 25, "W 5d": 1, "P 3p": 1, "the rest": 2}, "shares_of_the_lowest_empty_state_percent": {"W 5d": 59, "O 2p": 22, "V 3d": 12, "P 3p": 3, "Mn 3d": 1, "the rest": 5}}, "structure": {"cell": {"a": 8.551, "b": 8.565, "c": 8.614, "alpha": 119.69, "beta": 90.29, "gamma": 119.63}, "sites": [["Mn", "1a", 0, 0, 0], ["Mn", "1a", 0.4986, 0.0046, 0.503], ["V", "1a", 0.1396, 0.7211, 0.8629], ["V", "1a", 0.3545, 0.2896, 0.6451], ["V", "1a", 0.642, 0.7252, 0.3624], ["W", "1a", 0.8543, 0.2948, 0.1479], ["P", "1a", 0.0418, 0.806, 0.2577], ["P", "1a", 0.2522, 0.5112, 0.4676], ["P", "1a", 0.4516, 0.2164, 0.9606], ["P", "1a", 0.5348, 0.7952, 0.0448], ["P", "1a", 0.7451, 0.5087, 0.549], ["P", "1a", 0.9567, 0.2187, 0.7524], ["O", "1a", 0.0528, 0.8333, 0.0945], ["O", "1a", 0.0846, 0.3377, 0.2691], ["O", "1a", 0.1154, 0.1946, 0.6999], ["O", "1a", 0.1874, 0.6243, 0.62], ["O", "1a", 0.2351, 0.9691, 0.415], ["O", "1a", 0.2605, 0.0358, 0.944], ["O", "1a", 0.3018, 0.3752, 0.4906], ["O", "1a", 0.3822, 0.8273, 0.0127], ["O", "1a", 0.411, 0.6831, 0.4443], ["O", "1a", 0.4436, 0.1837, 0.7678], ["O", "1a", 0.499, 0.4342, 0.1182], ["O", "1a", 0.5077, 0.5888, 0.8853], ["O", "1a", 0.5588, 0.831, 0.2398], ["O", "1a", 0.5855, 0.3236, 0.5568], ["O", "1a", 0.6128, 0.1884, 0.0009], ["O", "1a", 0.6847, 0.6244, 0.5064], ["O", "1a", 0.7348, 0.9875, 0.0703], ["O", "1a", 0.762, 0.0413, 0.5952], ["O", "1a", 0.8129, 0.3915, 0.3885], ["O", "1a", 0.8858, 0.8247, 0.324], ["O", "1a", 0.9096, 0.6823, 0.739], ["O", "1a", 0.9352, 0.1859, 0.9193], ["O", "1a", 0.9955, 0.4387, 0.8221], ["O", "1a", 0.9976, 0.5761, 0.1882]], "relaxed_in": "r²SCAN+U (U = 1.7 eV on Mn, 1 eV on V and 3 eV on W)", "starting_structure": "a calculated one from the Materials Project"}, "ground_state": {"method": "r²SCAN+U", "program": "our DFT code", "energy_above_hull_meV_per_atom": 18, "magnetic_order": "antiferromagnetic"}, "notes_on_the_results": {"notes": ["The remaining notes are on the crystal's structure and ground state.", "The crystal's relaxation began in space group R3 with 36 atoms in the primitive cell, and didn't keep that symmetry.", "The electrons with a U may settle in several states, and this is the lowest that a search found in this cell."]}, "run_times": {"this_property": ["Our DFT code, r²SCAN+U single point with density of states (72 atoms, 3×3×3 k-mesh, 245-point k-mesh for the density of states, spin-polarised): 39 min on 16 vCPUs (AMD EPYC)."]}}